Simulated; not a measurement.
{"formula": "CeMo6Se8", "space_group": "R-3", "property": "magnetic moments under pressure", "method": {"name": "r²SCAN, from cells of slightly less and more volume with the shape and atoms relaxed, at 0 K", "program": "dft", "known_error": "In our tests of r²SCAN on three strongly magnetic metals, the net moment's fall with pressure was within 12% of the measured one in two of them, but three times too small in YFe₂, and in 29 crystals whose d ln m/d ln V was 1 or more, another meta-GGA found no magnetic order in half, and typically differed by a factor of two in the rest."}, "notes": ["The remaining notes are on the crystal's structure and ground state.", "r²SCAN leaves the 4f electron of trivalent Ce at the Fermi level, which can make an insulator a metal. A partly filled 4f shell has several states in r²SCAN, and a calculation can end in one that is up to 0.1 eV per atom above the lowest.", "r²SCAN can give a metal moments that are too large, or that the real one lacks, and can choose the wrong order."], "caution": "Some of these results are doubtful; see the notes after them.", "structure": {"cell": {"a": 9.557, "c": 12.01}, "sites": [["Ce", "3a", 0, 0, 0], ["Mo", "18f", 0.0154, 0.1678, 0.408], ["Se", "6c", 0, 0, 0.2416], ["Se", "18f", 0.0013, 0.6283, 0.7491]], "relaxed_in": "r²SCAN", "starting_structure": "a calculated one from the Materials Project"}, "values": {"log_moment_slope_with_log_volume": null, "hydrostatic_bulk_modulus_GPa": null}, "ground_state": {"method": "r²SCAN", "program": "dft", "energy_above_hull_meV_per_atom": 0, "magnetic_order": "ferromagnetic", "kind_of_order_is_decided_in_this_method": false}, "notes_on_the_results": {"notes": ["Under pressure the cell's shape doesn't follow smoothly, so the numbers that follow may be far off, and don't count as results. With 2% less and more volume (steps of 0.02 in ln V), and the shape and atoms relaxed, in the same magnetic order, the pressure changes by +1.43 and −1.28 GPa, which is a bulk modulus of 67.8 GPa. Each 1% of volume changes a by 0.42% and c by 0.15%. The integral of the spin density's size, which is 0.11 μB per atom, changes by −12.44% when squeezed and by +9.79% when stretched, so d ln m/d ln V is 5.56. The net moment changes by +0.167 and −0.127 μB per formula unit.", "The remaining notes are on the crystal's structure and ground state.", "The magnetic order is undecided, since the lowest states are too close to rank with confidence.", "A distortion to a lower symmetry strains the crystal by up to 0.2% and shifts atoms by up to 0.01 Å, which is averaged out in the structure that is given."]}, "run_times": {"this_property": ["r²SCAN relaxation in a fixed cell, with its SCF unconverged, 10 runs (15 atoms, 288 k-points, spin-polarised): from 5.5 min to 34 min (1 step) on 16 vCPUs, summing to 2.7 h.", "r²SCAN relaxation in a fixed cell, 10 runs (15 atoms, 288 k-points, spin-polarised): from 56 min (6 steps) to 3.0 h (11 steps) on 32 vCPUs (Intel Xeon), summing to 18 h.", "r²SCAN relaxation in a fixed cell (15 atoms, 288 k-points, spin-polarised, 5 steps): 49 min on 16 vCPUs (Intel Xeon).", "Together these used 618 vCPU-hours."]}}